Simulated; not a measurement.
{"formula": "ScRh4CuAl2", "space_group": "P4/mmm", "property": "relaxed structure and formation energy", "method": {"name": "r²SCAN", "program": "dft", "known_error": "On alloys and other crystals with few anions or none in our tests, it missed measured formation enthalpies by 0.05 eV per atom and volumes by 1.5% on average. Its competing phases and elements may have used any of our builds. Put on one zero, their energies agreed within 0.13 meV per atom in nine of ten, but about one magnetic run in fifty ended in another state."}, "notes": ["A learned potential took the relaxation's first steps, and DFT finished it. No distortion of lower symmetry was looked for, except any that an order of spins or orbitals brings, so the crystal may be unstable against one.", "The hull is built from a list of measured and predicted phases of these elements, in the same method. Most of those were relaxed by a learned potential and then loosely by DFT, which in a few left the potential's cell as it was.", "In our tests the cohesive energies of 22 transition metals missed by 0.4 eV per atom on average, and a compound carries its elements' errors in proportion.", "The states at the Fermi level are averaged over about 0.1 eV.", "A label such as Al1 counts that element's sites, in the structure's order.", "The formation energy is relative to hcp Sc (ferromagnetic in r²SCAN, unlike the real metal; the moments lower that metal by about 40 meV per Sc atom), fcc Rh, fcc Cu and fcc Al.", "Our list of phases has no other structure of this formula, so none was compared."], "values": {"formation_energy_eV_per_atom": -0.89, "energy_above_hull_meV_per_atom": 12, "cohesive_energy_eV_per_atom": 5.5, "band_gap_eV": 0.0, "states_at_fermi_level_per_eV_per_atom": 0.37, "unenhanced_sommerfeld_coefficient_mJ_per_K2_per_mol_of_atoms": 0.88, "density_g_per_cm3": 8.62, "volume_Å3_per_atom": 13.82, "magnetic_order": "none", "dimensions_of_bonding": 3, "is_polar": false, "nearest_neighbours_Å": {"Rh–Al": 2.58, "Rh–Cu": 2.58, "Sc–Rh": 2.65}, "neighbours": {"Sc": "8 Rh at 2.65 Å and 6 Al (4 at 3.02 and 2 at 3.03 Å)", "Rh": "2 Cu at 2.58 Å, 4 Al (2 at 2.58 and 2 at 2.65 Å), 2 Sc at 2.65 Å and 5 Rh (1 at 2.90 and 4 at 3.02 Å)", "Cu": "8 Rh at 2.58 Å and 6 Al (4 at 3.02 and 2 at 3.03 Å)", "Al1": "8 Rh at 2.58 Å, 4 Cu at 3.02 Å and 2 Sc at 3.03 Å", "Al2": "8 Rh at 2.65 Å, 4 Sc at 3.02 Å and 2 Cu at 3.03 Å"}, "lowest_mixture_of_other_formulas": [{"formula": "Rh6CuAl5", "space_group": "Cmmm", "share_of_atoms": 0.409, "formation_energy_eV_per_atom": -1.013, "structure_is_by_analogy": true}, {"formula": "ScRh2Al", "space_group": "Fm-3m", "share_of_atoms": 0.318, "formation_energy_eV_per_atom": -1.161, "structure_is_from": "the Materials Project"}, {"formula": "ScRh3", "space_group": "Pm-3m", "share_of_atoms": 0.182, "formation_energy_eV_per_atom": -0.646, "structure_is_from": "the Materials Project"}, {"formula": "Cu", "share_of_atoms": 0.091}], "energy_above_that_mixture_meV_per_atom": 12}, "structure": {"cell": {"a": 4.273, "c": 6.055}, "sites": [["Sc", "1a", 0, 0, 0], ["Rh", "4i", 0, 0.5, 0.2602], ["Cu", "1d", 0.5, 0.5, 0.5], ["Al", "1b", 0, 0, 0.5], ["Al", "1c", 0.5, 0.5, 0]], "relaxed_in": "r²SCAN", "before_relaxation": {"source": "a calculated one from the Open Quantum Materials Database", "space_group": "P4/mmm", "cell": {"a": 4.309, "c": 6.112}, "sites": [["Sc", "1a", 0, 0, 0], ["Rh", "4i", 0, 0.5, 0.2597], ["Cu", "1d", 0.5, 0.5, 0.5], ["Al", "1b", 0, 0, 0.5], ["Al", "1c", 0.5, 0.5, 0]]}}, "notes_on_the_results": {"notes": ["No lower state came from starting with parallel spins."]}, "run_times": {"relaxation_and_ground_state": ["The learned potential PET-MAD, first guess at the structure, which DFT may not use (8 atoms): 11 s on 4 vCPUs (AMD EPYC).", "r²SCAN single point, 5 runs (8 atoms): from 7 s (256 k-points, light settings) to 13 s (768 k-points) on 4 vCPUs (AMD EPYC), summing to 52 s.", "r²SCAN relaxation (8 atoms, 360 k-points, 5 steps): 16 s on 4 vCPUs (AMD EPYC).", "r²SCAN relaxation (8 atoms, 768 k-points, 4 steps): 9 s on 16 vCPUs (AMD EPYC).", "r²SCAN single point with band energies (8 atoms, 392 k-points, bands at 193 k-points): 15 s on 4 vCPUs (AMD EPYC).", "Together these used 8.7 vCPU-minutes."]}}